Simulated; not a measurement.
{"step": "CH3CH2I* → CH2CH2I* + H*", "covered_by": "CH3*, 6 in the cell, or 5.9 a nm²", "face": "Ru(0001)", "about": "Part of a network of reactions for the thermal atomic layer deposition of Ru on itself. The slab was cut from the crystal at rev-vdW-DF2's lattice (a = 2.711, c = 4.276 Å), and is 6.4 Å thick, with its lowest 50% of atoms held. In rev-vdW-DF2's tests of this slab with Cl, CO and an adatom, a finer k-mesh than the energies' moved an energy of adsorption by up to 0.01 eV (0.5%), a wider cell (where the site was the same) by 0.01 eV (0.6%), and more held layers by 0.07 eV (3.3%), where the percentages are of those energies' mean size.", "method": "Plane-wave PAW DFT in our DFT code. rev-vdW-DF2 made the structures and vibrations, from starts that learned potentials proposed, and r²SCAN+rVV10, optB88-vdW and RPBE are single points on those structures. optB88-vdW is close kin to rev-vdW-DF2, so their agreement shows little. RPBE has no dispersion, so it binds large fragments too weakly, to the slab and to each other. A star marks what is adsorbed. Energies are electronic, with no zero-point energy unless they say so. PET-MAD ran with D3 dispersion. The slab is Ru64, with its lowest 32 atoms held, in a cell of 1.02 nm² by 25 Å, with a dipole correction. Its k-mesh is 2×2 shifted for structures and 3×3 shifted for energies, which are extrapolated from a Gaussian smearing of 0.2 eV. Each energy had a search for lower electronic states. rev-vdW-DF2's also tested for a magnet, and the other methods have spin only where it found one. In a bond or a structure the slab's atoms are marked (s) and the layer's (l), and z is from the slab's highest atom under the layer alone. Atoms count as bonded within 1.22 times the sum of their covalent radii plus 0.1 Å, and hollows of different stacking aren't told apart. Wavenumbers are with the slab held still, so by the reduced mass the stretch of a bond to one of its atoms is too low, by up to about half where that atom is much the lighter. The layer is held still too, so the stretch of a heavy atom's bond to one of its light atoms can be several times too low. The layer's copies are spectators, and whatever the equation names is added to them. Every structure has that same count, which stay whole on the slab but are arranged anew, and its energy is taken against the layer alone, as its own search arranged it, which needn't be the lowest way. What is added can squeeze the spectators into the rest of a small cell, which can cost more than on a wide face at this coverage. Only a metal atom that is added, bare or in a complex, may bond to spectators, and not if one of its ligands is their like. Any other bond to one counts as another species, and so as another step. Whether such a layer would form, or last at a process's temperature, isn't tested here. Each reactant and product is at its lowest found, in a cell of its own with the whole layer.", "the_layer_alone_in_rev-vdW-DF2": {"copies_by_their_bonds": {"C to 3 Ru": 4, "C to 2 Ru": 2}}, "search": "The learned potential PET-MAD began 18 scans and 40 guesses with the bonds half made, tried tops in 112 further arrangements of the spectators, and refined the lowest. DFT tried 2 of its lowest paths, and a lower one may exist. Moves between sites, of the spectators too, are taken to be faster than the step.", "known_errors": ["Against 15 barriers of small molecules on Ru, Rh, Ir and NiAl, derived from measurements (three are those of functionals that match molecular beams, one of them RPBE), the mean absolute error was 0.41 eV (46% of the mean size) in rev-vdW-DF2, 0.50 (55%) in r²SCAN+rVV10, 0.35 (39%) in optB88-vdW and 0.16 (18%) in RPBE. On average rev-vdW-DF2 put the 7 from the gas 0.56 eV (77%) too low, the 5 splittings on the surface 0.29 eV (31%) too low and the 3 recombinations 0.28 eV (22%) too high. In rev-vdW-DF2, 29 differences between them of over 0.2 eV (0.87 on average) were 58% off, and 86% had the right sign. So rev-vdW-DF2 missed our pass mark (0.2 eV and 25%, with differences under 50% off and 85% right in sign). RPBE met it. Trends between faces are barely tested. No measured case had a halogen, a precursor or a large ligand, or was on Mo or a silicide.", "That check is of clean faces. Among spectators only two values were checked, water's binding among O on Ru and CO's barrier to burning among O on Rh (with 0.44 of a layer, against the measured 0.5), and the mean absolute error was 0.18 eV (20% of the mean size) in rev-vdW-DF2, 0.33 (37%) in r²SCAN+rVV10, 0.18 (21%) in optB88-vdW and 0.27 (30%) in RPBE. These are too few for a pass.", "A lower arrangement may exist. A fragment that is no step's reactant has seldom had such a start.", "Of 161 random states and tops on covered faces, a search twice as long from another seed found one lower by over 0.1 eV for 29 (18%), by 1.12 eV at most, and only a higher one for 25. It found one for 1 of the 2 that had none.", "In 14 random cases with no spin in the narrower cells, VASP's r²SCAN+rVV10 gave the saddles' heights over their two ends within 0.008 eV of this program's on average (1.0% of their mean size), and 0.04 eV at worst."], "outcome": "The top is a saddle that was converged on DFT's forces, with a negative curvature along its mode. DFT relaxations from its two sides gave the structures before and after it. Those could stop at 0.05 eV/Å, so either may be a shelf and no true minimum. The saddle's mode hardly changes the reacting C–H distance, so it's mainly another motion, such as a turn, a slide or an approach to the slab.", "top_above_the_reactants_eV": {"covered": {"rev-vdW-DF2": 0.0, "r²SCAN+rVV10": 0.04, "optB88-vdW": -0.03}, "clean": {"rev-vdW-DF2": 0.1, "r²SCAN+rVV10": 0.13, "optB88-vdW": 0.11, "RPBE": 0.17}}, "top_above_the_free_molecule_eV": {"covered": {"r²SCAN+rVV10": -0.84, "optB88-vdW": -1.05, "RPBE": 0.32, "signs": "differ, but only by RPBE's"}, "clean": {"rev-vdW-DF2": -1.33, "r²SCAN+rVV10": -1.51, "optB88-vdW": -1.28}}, "top_above_the_products_eV": {"covered": {"rev-vdW-DF2": -0.2, "r²SCAN+rVV10": -0.09, "optB88-vdW": -0.27, "RPBE": -0.55, "range": "0.46 eV, 166% of their mean size (0.18 eV without RPBE)"}}, "reaction_energy_eV": {"covered": {"rev-vdW-DF2": 0.21, "r²SCAN+rVV10": 0.14, "optB88-vdW": 0.24, "signs": "agree"}}, "rise_of_the_top_from_the_clean_face_eV": {"rev-vdW-DF2": 0.5, "r²SCAN+rVV10": 0.67, "optB88-vdW": 0.24, "RPBE": 0.6, "range": "0.43 eV, 86% of their mean size (0.43 eV without RPBE)", "signs": "agree"}, "rates": {"about": "By transition-state theory, at kT/h over the highest in free energy of the top and the two sides, with no tunnelling, diffusion or count of equivalent paths. Where two fragments meet, a constant is per site, and is to be multiplied by both coverages. The adsorbate's atoms vibrate harmonically on a rigid slab, with imaginary modes and those under 50 cm⁻¹ raised to that, which understates the entropy of what is loosely bound. They leave out the layer's own vibrations and the entropy of its arrangements.", "°C": [200, 300, 400], "forward": {"rev-vdW-DF2_zero_point_change_to_the_top_eV": -0.1, "rev-vdW-DF2_prefactor_over_the_top_at_300_°C_per_s": "1.7e+12", "log10_rate_constant_per_s": {"r²SCAN+rVV10": [11.8, 11.8, 11.9], "optB88-vdW": [10.7, 10.9], "RPBE": [4.4, 5.7, 6.7], "range_without_RPBE": [1.1, 0.9, 0.8]}}, "backward": "In every method its free energy only falls, so it's at the theory's ceiling of kT/h, about 1e13 per s.", "from_the_gas": {"about": "Of an ideal gas that is trapped at every collision, and then either leaves or takes this step, on 15 sites a nm². It assumes a free way to where the path begins, which may be a ready hole in the layer, so the real chance may be orders of magnitude lower.", "collisions_per_site_and_s_at_10_Pa": [6500.0, 5900.0, 5400.0], "log10_chance_per_collision_if_the_way_in_is_free": {"rev-vdW-DF2": [0.0, 0.0, 0.0], "r²SCAN+rVV10": [0.0, 0.0, 0.0], "optB88-vdW": [0.0, 0.0, 0.0], "RPBE": [-13.0, -11.5, -10.3], "range": [13.0, 11.5, 10.3], "range_without_RPBE": [0.0, 0.0, 0.0]}}}, "in_rev-vdW-DF2": {"apart": {"CH3CH2I*": "I to 1 Ru", "CH2CH2I*": "C to 2 Ru; I to 3 Ru", "H*": "H to 3 Ru"}, "along_the_path": {"before": {"eV_against_the_top_on_the_structures_mesh": -0.03, "parting_C1–H2_Å": 1.12, "bonded": "I to 3 Ru"}, "top": {"eV_against_the_top_on_the_structures_mesh": 0.0, "parting_C1–H2_Å": 1.17, "bonded": "I to 3 Ru"}, "after": {"eV_against_the_top_on_the_structures_mesh": -0.86, "parting_C1–H2_Å": 3.73, "bonded": "H to 3 Ru; I to 3 Ru"}}, "at_the_top": {"bonds_to_the_slab_Å": {"I8–Ru(s)": [2.7, 2.73, 2.88]}, "own_bonds_Å": {"C1–H2": 1.17, "C1–H3": 1.1, "C1–H4": 1.1, "C1–C5": 1.46, "C5–H6": 1.09, "C5–H7": 1.09, "C5–I8": 2.6}, "bader_charge_e": -0.06, "bader_charges_e": {"C1": 0.0, "H2": -0.01, "H3": 0.01, "H4": 0.02, "C5": -0.11, "H6": 0.03, "H7": 0.03, "I8": -0.02}, "work_function_eV": {"the_layer_alone": 3.84, "with_it": 4.04}, "wavenumbers_cm-1": "38i 55 79 90 110 126 158 237 281 608 790 843 956 1074 1146 1244 1324 1399 1434 2153 2953 3020 3037 3125", "to_the_nearest_spectators_Å": ["H4–H(l) 2.19", "H3–H(l) 2.37", "H3–H(l) 2.61"], "structure_Å": "C1 0.00 0.00 3.23; H2 0.11 -0.12 2.07; H3 -1.04 0.33 3.36; H4 0.69 0.83 3.45; C5 0.32 -1.23 3.94; H6 1.35 -1.39 4.28; H7 -0.44 -1.69 4.57; I8 0.34 -3.18 2.24; Ru(s) -1.07 -2.58 -0.03; Ru(s) 0.27 -4.93 -0.05; Ru(s) 1.62 -2.57 -0.05; H(l) 2.08 1.82 2.08; H(l) -2.84 -0.51 2.08; H(l) -1.05 2.61 2.09"}}, "notes": ["On the clean face, the saddle's mode hardly changes the reacting C–H distance, so it's mainly another motion, such as a turn, a slide or an approach to the slab.", "Past the top further bonds part, to give C2H4* + H* + I*, so the path doesn't end at the equation's products.", "Where a top lies below the reactants or the products, the barrier is only the rise to the higher of those."], "doubts": ["The barrier to getting through the layer from the gas has no estimate here, and may be what limits this step.", "Some of these results are doubtful; see the notes after them."], "notes_on_the_results": {"doubts": ["In rev-vdW-DF2 1 of 3 starts of CH2CH2I* didn't stay as they were. The lowest of those became C2H4* + I*, 1.18 eV below the given state, which may be short-lived."]}, "run_times": ["a search for a fragment's layers with the learned potential PET-MAD (120 atoms): 2,572 s on 16 vCPUs (AMD EPYC).", "anneals by molecular dynamics, and relaxations with a learned potential, and not DFT (88 atoms): 100 s on one shared H100.", "relaxations with a learned potential, and not DFT (88 atoms): 2 s on one shared H100.", "rev-vdW-DF2 relaxation of a slab in our DFT code, 4 runs (88 atoms): 51 to 123 s each on 16 vCPUs (AMD EPYC).", "rev-vdW-DF2 single point on a slab in our DFT code, with a search for lower electronic states, 4 runs (88 to 96 atoms): 25 to 424 s each on 16 vCPUs (AMD EPYC).", "a search for a fragment's poses with the learned potential PET-MAD (72 atoms): 176 s on 16 vCPUs (AMD EPYC).", "a search for a step's saddles with the learned potential PET-MAD, 2 runs (72 to 96 atoms): 587 to 1,621 s each on 16 vCPUs (AMD EPYC).", "a search for a fragment's poses among spectators with the learned potential PET-MAD (96 atoms): 440 s on 16 vCPUs (AMD EPYC).", "rev-vdW-DF2 search for a saddle and its ends in our DFT code, with the learned potential PET-MAD choosing the steps (96 atoms): 1,535 s on 16 vCPUs (AMD EPYC).", "r²SCAN+rVV10 single point on a slab in our DFT code, with a search for lower electronic states, 2 runs (88 to 96 atoms): 154 to 206 s each on 16 vCPUs (AMD EPYC).", "optB88-vdW single point on a slab in our DFT code, with a search for lower electronic states, 2 runs (88 to 96 atoms): 70 to 83 s each on 16 vCPUs (AMD EPYC).", "RPBE single point on a slab in our DFT code, with a search for lower electronic states, 2 runs (88 to 96 atoms): 59 to 76 s each on 16 vCPUs (AMD EPYC).", "rev-vdW-DF2 force constants of an adsorbate by finite differences in our DFT code, 2 runs (96 atoms): 502 to 605 s each on 16 vCPUs (AMD EPYC)."]}